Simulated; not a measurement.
{"formula": "Tl2HgSnI4", "space_group": "C2/m", "property": "relaxed structure and formation energy", "method": {"name": "r²SCAN+rVV10", "program": "our DFT code"}, "notes": ["A learned potential took the relaxation's first steps, and DFT finished it. No distortion of lower symmetry was looked for, except any that an order of spins or orbitals brings, so the crystal may be unstable against one.", "The values with spin–orbit coupling rest on a further run, with no atom moved. All the others leave it out. In our tests on six compounds, our DFT code and VASP differed by 0.01 eV per atom on average in the coupling's effect on the formation energy.", "The hull is built from a list of measured and predicted phases of these elements, in the same method. Most of those were relaxed by a learned potential and then loosely by DFT, which in a few left the potential's cell as it was.", "Without spin–orbit coupling, which lowers free atoms of Tl, Pb, Bi and Po, the cohesive energy is too high.", "A label such as I1 counts that element's sites, in the structure's order.", "Our list of phases has no other structure of this formula, so none was compared.", "Without spin–orbit coupling, the gap in r²SCAN+rVV10 of a halide of Tl or Pb is typically about 10% too narrow.", "With spin–orbit coupling a gap in r²SCAN+rVV10 is usually too narrow, so it needn't be nearer the real one than the gap without."], "values": {"formation_energy_eV_per_atom": -0.535, "energy_above_hull_meV_per_atom": 31, "cohesive_energy_eV_per_atom": 2.38, "band_gap_eV": 1.51, "gap_is_direct": false, "least_direct_gap_eV": 1.63, "density_g_per_cm3": 6.8, "volume_Å3_per_atom": 37.73, "magnetic_order": "none", "formation_energy_with_spin_orbit_eV_per_atom": -0.477, "band_gap_with_spin_orbit_eV": 1.31, "least_direct_gap_with_spin_orbit_eV": 1.42, "dimensions_of_bonding": 3, "is_polar": false, "nearest_neighbours_Å": {"Sn–I": 3.13, "Tl–I": 3.38, "Tl–Hg": 3.46}, "neighbours": {"Tl": "6 I at 3.38 to 3.69 Å and 2 Hg at 3.46 Å", "Hg": "4 Tl at 3.46 Å", "Sn": "6 I (2 at 3.13 and 4 at 3.17 Å) [SnI₆ octahedron, angles 84 to 96°]", "I1": "2 Sn at 3.17 Å (96° apart) and 3 Tl (2 at 3.59 and 1 at 3.69 Å)", "I2": "1 Sn at 3.13 Å and 3 Tl (2 at 3.38 and 1 at 3.53 Å)"}, "lowest_mixture_of_other_formulas": [{"formula": "Tl4SnI6", "space_group": "Pbam", "share_of_atoms": 0.458, "formation_energy_eV_per_atom": -0.679, "structure_is_from": "the Materials Project"}, {"formula": "TlSnI3", "space_group": "Cmcm", "share_of_atoms": 0.417, "formation_energy_eV_per_atom": -0.613, "structure_is_from": "the Materials Project"}, {"formula": "Hg", "share_of_atoms": 0.125}], "energy_above_that_mixture_meV_per_atom": 31}, "structure": {"cell": {"a": 13.946, "b": 4.701, "c": 9.936, "beta": 112.06}, "sites": [["Tl", "4i", 0.3189, 0, 0.8047], ["Hg", "2a", 0, 0, 0], ["Sn", "2d", 0, 0.5, 0.5], ["I", "4i", 0.1263, 0, 0.4296], ["I", "4i", 0.3492, 0, 0.1734]], "relaxed_in": "r²SCAN+rVV10", "before_relaxation": {"source": "a calculated one from the Alexandria database", "space_group": "C2/m", "cell": {"a": 14.971, "b": 4.731, "c": 10.104, "beta": 112.41}, "sites": [["Tl", "4i", 0.3018, 0, 0.7945], ["Hg", "2a", 0, 0, 0], ["Sn", "2d", 0, 0.5, 0.5], ["I", "4i", 0.1232, 0, 0.4334], ["I", "4i", 0.3518, 0, 0.1759]]}}, "notes_on_the_results": {"notes": ["Through its 6 I, Tl shares edges with 6 Tl and 3 Sn, and corners with 3 Sn. Through its 6 I, Sn shares edges with 6 Tl and 2 Sn, and corners with 6 Tl. That count leaves out Hg.", "The formation energy is relative to hcp Tl, solid Hg, grey Sn and solid I₂.", "No moments survive from a start with parallel spins.", "The band gap is indirect, from a point near k = (0.02, 0.33, 0.49) to the zone-boundary point k = (0.5, 0.5, −0.5). The least direct gap lies at the zone-boundary point k = (0.5, 0.5, −0.5). Here k is in the reciprocal axes of the conventional cell."], "on_the_method": {"known_error": "On compounds with a large volume per atom in our tests, it missed measured formation enthalpies by 0.06 eV per atom and volumes by 1.7% on average. Its competing phases and elements may have used any of our builds. Put on one zero, their energies agreed within 0.13 meV per atom in nine of ten, but about one magnetic run in fifty ended in another state."}}, "run_times": {"relaxation_and_ground_state": ["The learned potential PET-MAD, first guess at the structure, which DFT may not use (8 atoms): 13 s on 4 vCPUs (AMD EPYC).", "Our DFT code, r²SCAN+rVV10 single point, 2 runs (8 atoms): 13 s (36 k-points, spin-polarised) and 13 s (24 k-points) on 4 vCPUs (Intel Xeon).", "Our DFT code, r²SCAN+rVV10 relaxation, 2 runs (8 atoms): 17 s (36 k-points, 8 steps) and 21 s (120 k-points, 5 steps) on 16 vCPUs (Intel Xeon).", "Our DFT code, r²SCAN+rVV10 single point with band energies (8 atoms, 36 k-points, bands at 86 k-points): 10 s on 16 vCPUs (Intel Xeon).", "Our DFT code, r²SCAN+rVV10 single point with band energies, 2 runs (8 atoms, 36 k-points): 24 s (bands at 38 k-points) and 28 s (bands at 30 k-points) on 4 vCPUs (Intel Xeon).", "Our DFT code, r²SCAN+rVV10+SOC single point with band energies, 2 runs (8 atoms, 24 k-points): 11 s (bands at 9 k-points) and 17 s (with a search for the band edges over many further k-points) on 16 vCPUs (Intel Xeon).", "Together these used 26 vCPU-minutes."]}}